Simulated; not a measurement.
{"formula": "C12H16OSi", "space_group": "P2_1", "property": "refractive index and optical absorption", "method": {"name": "r²SCAN+rVV10 by independent particles, moved to HSE06's gap, without excitons, local fields, phonons or spin–orbit coupling", "program": "dft", "known_error": "In our tests on three crystals of molecules or rare-gas atoms the refractive index was 6 to 9% too high, partly because their relaxed cells are denser than the measured ones."}, "notes": ["Local fields, which are strong in a molecule or a molecular ion, would lower the index most along its bonds, and can halve the birefringence, though they hardly changed a carbonate's.", "The onsets rest on HSE06's gap, which is too narrow in such crystals, and leave out excitons, which lower a real edge and so take back much of that error, or reverse it. In our two tests, that gap lay 0.3 and 0.4 eV above the measured edge of absorption.", "The remaining notes are on the crystal's structure and ground state.", "In a crystal of molecules, the gap in r²SCAN+rVV10 was typically 35 to 45% narrower than by G₀W₀ in our tests."], "structure": {"cell": {"a": 5.914, "b": 7.327, "c": 12.732, "beta": 101.99}, "sites": [["H", "2a", -0.0026, 0, 0.12], ["H", "2a", -0.0069, 0.4492, 0.6976], ["H", "2a", -0.021, 0.7503, 0.6471], ["H", "2a", 0.0012, 0.8832, 0.5338], ["H", "2a", 0.1129, 0.6588, 0.5458], ["H", "2a", 0.1877, 0.3333, 0.0291], ["H", "2a", 0.1744, 0.226, 0.6159], ["H", "2a", 0.2774, 0.2359, 0.2182], ["H", "2a", 0.3157, 0.5465, 0.402], ["H", "2a", 0.3557, 0.0343, 0.0238], ["H", "2a", 0.2966, 0.6802, 0.2223], ["H", "2a", 0.2883, 0.7233, 0.0197], ["H", "2a", 0.4333, 0.3755, 0.4954], ["H", "2a", 0.4212, 0.071, 0.3105], ["H", "2a", 0.4092, 0.0763, 0.5127], ["H", "2a", 0.4636, 0.6303, 0.8013], ["Si", "2a", 0.3777, 0.8692, 0.6622], ["C", "2a", 0.0937, 0.3776, 0.8638], ["C", "2a", 0.0888, 0.3467, 0.7505], ["C", "2a", 0.0897, 0.7821, 0.5908], ["C", "2a", 0.1994, 0.2818, 0.9505], ["C", "2a", 0.1917, 0.2159, 0.7024], ["C", "2a", 0.2341, -0.0019, 0.8516], ["C", "2a", 0.3428, 0.1106, 0.9492], ["C", "2a", 0.3392, 0.0604, 0.7584], ["C", "2a", 0.4349, 0.6421, 0.1826], ["C", "2a", 0.4468, 0.185, 0.2588], ["C", "2a", 0.4756, 0.4767, 0.4395], ["C", "2a", 0.4305, 0.6656, 0.0778], ["O", "2a", 0.0885, 0.8809, 0.8489]], "relaxed_in": "r²SCAN+rVV10", "starting_structure": "a measured one from the Crystallography Open Database"}, "values": {"refractive_index_at_long_wavelengths": 1.7, "electronic_permittivity": 2.91, "refractive_index_at_589_nm": 1.74, "refractive_index_at_589_nm_by_polarisation": {"perpendicular to the bc plane": 1.68, "along b": 1.69, "along c": 1.84}, "birefringence_at_long_wavelengths": 0.138, "birefringence_at_589_nm": 0.167, "abbe_number": 28, "onset_of_direct_absorption_at_1_per_μm_eV": 3.96, "onset_above_band_gap_eV": 0.02, "onset_of_direct_absorption_at_10_per_μm_eV": 4.09, "direct_absorption_at_589_nm_per_μm": 0, "efficiency_of_an_ideal_solar_cell_0.5_μm_thick_by_direct_absorption_percent": 0.0}, "ground_state": {"method": "r²SCAN+rVV10", "program": "dft", "energy_above_hull_meV_per_atom": 248, "magnetic_order": "none"}, "notes_on_the_results": {"notes": ["Every transition is moved up by 0.99 eV, which makes the least direct gap 3.94 eV, as in HSE06. That is also its band gap, to within 0.02 eV.", "The transition across r²SCAN+rVV10's least direct gap, at Γ, is forbidden or nearly so: its Kane energy 2|p|²/m is under 0.01 eV. The first transition at that point whose mean Kane energy is 1 eV or more lies 2.35 eV higher.", "Some polarisation reaches 1 per μm at 3.94 eV, and at 4.08 eV all of them do, a spread of 0.14 eV. The first polarisation lies nearly perpendicular to the ab plane and the last along b, 90° apart.", "Up to 11 eV, the mean ε₂, smoothed by 0.1 eV, has 5 peaks, of which the lowest in energy and the most prominent are 1.4 at 4.2 eV, 0.96 at 5.3 eV, 3.1 at 6.3 eV and 1.7 at 7.0 eV.", "The remaining notes are on the crystal's structure and ground state.", "Its volume ends 7% smaller than in the measured structure from which it began. The calculation leaves out thermal and zero-point expansion."]}, "run_times": {"this_property": ["HSE06 single point with band energies (60 atoms, 24 k-points, bands at 4 k-points): 26 s on 32 vCPUs (AMD EPYC).", "r²SCAN+rVV10 single point with independent-particle optics (60 atoms, 36 k-points, 18-point k-mesh for the optics, 211 bands, k·p interpolation between the k-points): 50 s on 16 vCPUs (Intel Xeon).", "r²SCAN+rVV10 single point with independent-particle optics (60 atoms, 36 k-points, 1 k-point for the optics, 82 empty bands): 33 s on 16 vCPUs (Intel Xeon).", "Together these used 36 vCPU-minutes."]}}